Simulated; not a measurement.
{"property": "core-level binding energies and their shifts (XPS)", "surface": "4H-SiC(0001), with one OH on each top Si atom", "species": "CF2 (difluorocarbene), after a reaction on the surface. It has become CHF2 (with H from the slab, bonded to the surface's O). Within the slab 1 O–H bond opened.", "structure_from": "r²SCAN+rVV10 in our DFT code relaxed it, after a search with a learned potential. That search was for the whole adsorbate and met this product on the way, so other products may lie lower, and the barrier to it wasn't calculated. In that functional it lies at -2.62 eV from the clean slab and the free adsorbate.", "series": ["Core levels of the products of the adsorption of CF2 on hydroxylated (0001) faces of semiconductors, changing the compound"], "slab": "The slab was cut from the bulk crystal, with 4 bilayers and an H-capped back. The lowest bilayer and its H are held. The best arrangements from annealing with the learned potential PET-MAD-S were at most 0.01 eV lower in DFT. Here its cell has 49 C, 48 Si, 24 H, 12 O and 2 F in all, on 0.98 nm², which makes 1.02 of the added species per nm². The full, ordered layer is an idealised ending. It ends on a hexagonally stacked bilayer, which is one of this polytype's two sorts of terrace.", "definition": "A binding energy is the energy that takes one electron out of that atom's core shell, with the other electrons relaxed and the nuclei held, as in the main line of an X-ray photoelectron spectrum (XPS). It counts from the clean face's vacuum level, with the substrate's own lines held where they are on the clean face, as spectra are aligned in practice. A measured spectrum counts from the sample's Fermi level, and so lies several eV lower, so it's the distances between the lines here, the substrate's included, that compare with one. A shift is this line less the other, so that a positive one is a higher binding energy. Its initial-state part is the change in the depth of the shell's Kohn–Sham level without a hole, and its final-state part is the rest, which is negative where the hole is better screened. Satellites, multiplets and vibrations are left out.", "method": "Plane-wave PAW DFT in VASP 6.6.1, in r²SCAN, HSE06 and PBEsol, all on that one structure, with a cutoff of 450 eV, real-space projectors, Gaussian smearing of 0.05 eV, the Γ point, and the Coulomb kernel cut off across the vacuum. The PAW files are C, Si_GW, H, O and F. Each energy is the difference of two self-consistent total energies, with and without the hole (ΔSCF). The hole is spherical and has no spin, and the rest of the core is frozen. The runs have no spin. The electron leaves the slab. Our own classical correction turns the thin slab, with a hole in every cell, into a thick solid with one hole. It treats the hole as a charge in a layered dielectric (after Komsa and Pasquarello, Phys. Rev. Lett. 110, 095505, 2013), whose permittivity is the slab's own answer to a field in r²SCAN. With a hole the bands' fillings are held, with few or no empty bands, so VASP's warnings of too few bands and of their order are expected. The energy is minimised until a step gains under 3 meV, or for at most 16 steps (twice, if those still gain over 30), in PBEsol from the ground state's orbitals, and then in each other functional from the last one's. That aims at the state which grows out of the ground state, though where the hole pulls an empty level down, electrons can drift into it. Charges are Bader's, from critic2, and count the hole's own. They're only a rough guide to a shift, since a hole makes its atom's basin swell, and the border between two atoms of one element moves easily. So a species' gain of Bader electrons overstates what the hole draws from the slab, most of all where its atom is bonded to the surface. A bond here is a distance within about 0.4 Å of the sum of two covalent radii.", "scale": "The calculation gives only differences, so each functional is made to match one measured line of each element, which no shift depends on: C 1s at 290.84 eV in CH4 gas (as given by Wang and Chong, 2025); F 1s at 694.31 eV in HF gas (as given by Beach, 1985); O 1s at 539.9 eV in H2O gas (as given by Ozaki et al., 2016); Si 2p3/2 at 107.1 eV in SiH4 gas (our estimate from the 107.3 eV that Ozaki et al., 2016 give for Si 2p, which we take for the doublet's centre).", "known_errors": "Our lab check was on bare and ended faces of Si, Ge, diamond and SiC, small organic molecules on Si and Ge, and bare III–V faces. r²SCAN missed 31 measured shifts between two lines of one element in one sample by 0.12 eV on average, or 25% of their mean size (HSE06 by 0.12 eV and PBEsol by 0.14 eV), and by 0.6 at most, and had the right sign in 24 of the 25 of 0.2 eV or more. It missed 6 distances between lines of unlike elements by 0.17 eV on average, or 0.06% (HSE06 by 0.16 eV and PBEsol by 0.24 eV), and by 0.3 at most. In a change of those from one species or surface to another it missed by 0.23 eV, or 25% of the changes' mean size. That met our own marks. On the molecules by which we chose the PAW files, r²SCAN's shifts differed on average from those of all-electron PySCF, whose whole core relaxes, by 0.05 eV for C (1%; 10 molecules; 0.03 eV in the final-state part alone), 0.03 eV for F (3%; 8 molecules; 0.01 eV in the final-state part alone), 0.03 eV for O (2%; 8 molecules; 0.05 eV in the final-state part alone) and 0.18 eV for Si (7%; 6 molecules; 0.11 eV in the final-state part alone). In tests on a few insulators and semiconductors, a line moved by 0.03 eV on average and 0.16 at most with the holes twice as far apart, at the same coverage (21 holes, in PBEsol); by 0.03 eV on average and 0.10 at most with a thicker slab (9 holes, in PBEsol); by 0.01 eV on average and 0.08 at most with a finer k-mesh (15 holes, in PBEsol); by 0.03 eV on average and 0.13 at most with a cutoff of 600 eV and exact projectors (9 holes, in r²SCAN). Between our thin slabs of one compound, the distance of the substrate's own lines from each other varies by up to about 0.4 eV (0.7 in SrTiO₃). No shift of a surface species from a free molecule was checked against measurements, and such a one also has the error of the face's vacuum level. The lines are for this coverage, and include the field of the species in the other cells. In three PBEsol tests outside metals, a quarter of the coverage moved a line by 0.14 to 0.37 eV, or 14 to 27% of the species' change to the vacuum level. A line also depends on its structure: bonds 0.02 Å shorter moved one molecule's Hf 4f by 0.22 eV.", "substrate": {"about": "Its own lines are of a hole on one atom near the clean slab's middle, which is only 6 Å under its outermost atoms, moved by their initial-state shifts to the mean of that element's atoms there.", "binding_energy_eV": {"Si 2p3/2": {"r²SCAN": 105.33, "HSE06": 105.47, "PBEsol": 105.29}, "C 1s": {"r²SCAN": 287.65, "HSE06": 287.85, "PBEsol": 287.87}}, "electronic_permittivity_in_the_slab's_middle_in_r²SCAN": 6.6, "change_of_the_vacuum_level_from_the_clean_face's_in_r²SCAN_eV": 0.34}, "lines": [{"line": "C 1s", "atom": "C1", "which_is": "C in CHF2, bonded to H and 2 F, and to O of the surface", "atoms_like_it_with_itself": 1, "bond_lengths_ang": {"H": [1.09], "F": [1.36, 1.38], "surface O": [1.34]}, "height_over_the_clean_face's_outermost_heavy_atom_ang": 1.2, "binding_energy_eV": {"r²SCAN": 295.78, "HSE06": 295.97, "PBEsol": 295.52}, "shifts": [{"from": "the substrate's own line", "eV": {"r²SCAN": 8.13, "HSE06": 8.12, "PBEsol": 7.65}, "initial-state_part_in_r²SCAN_eV": 5.83, "final-state_part_in_r²SCAN_eV": 2.3}, {"from": "free CF2's C bonded to 2 F", "eV": {"r²SCAN": -2.42, "HSE06": -2.59, "PBEsol": -2.6}, "initial-state_part_in_r²SCAN_eV": 0.15, "final-state_part_in_r²SCAN_eV": -2.57}], "in_r²SCAN": {"bader_charge_without_and_with_the_hole_e": [1.75, 0.74], "species'_gain_of_bader_electrons_with_the_hole": 0.73, "correction_for_the_hole's_images_already_included_eV": 3.56}}, {"line": "F 1s", "atom": "F2", "which_is": "F in CHF2, bonded to C", "atoms_like_it_with_itself": 2, "bond_lengths_ang": {"C": [1.36]}, "height_over_the_clean_face's_outermost_heavy_atom_ang": 1.9, "binding_energy_eV": {"r²SCAN": 691.86, "HSE06": 691.86, "PBEsol": 691.83}, "shifts": [{"from": "free CF2's F bonded to C", "eV": {"r²SCAN": -3.62, "HSE06": -3.61, "PBEsol": -3.7}, "initial-state_part_in_r²SCAN_eV": -2.0, "final-state_part_in_r²SCAN_eV": -1.62}], "in_r²SCAN": {"bader_charge_without_and_with_the_hole_e": [-0.67, 0.06], "species'_gain_of_bader_electrons_with_the_hole": 0.2, "range_of_the_like_atoms'_initial-state_shifts_from_this_one_eV": [0.0, 0.06], "correction_for_the_hole's_images_already_included_eV": 3.7}}, {"line": "O 1s", "atom": "O3", "which_is": "surface O bonded to Si, and to C of the species", "atoms_like_it_with_itself": 1, "bond_lengths_ang": {"Si": [1.66], "species C": [1.34]}, "height_over_the_clean_face's_outermost_heavy_atom_ang": 0.0, "binding_energy_eV": {"r²SCAN": 537.55, "HSE06": 537.52, "PBEsol": 537.52}, "in_r²SCAN": {"bader_charge_without_and_with_the_hole_e": [-1.44, -0.82], "correction_for_the_hole's_images_already_included_eV": 3.34}}], "agreement_of_the_functionals": {"shifts_whose_sign_they_agree_on": 3, "shifts_whose_sign_they_disagree_on": 0, "their_mean_span": "0.25 eV, or 5% of the shifts' mean size"}, "clean_face's_top_atoms'_binding_energies_in_r²SCAN_eV": ["O bonded to H and Si, 0.0 Å deep: 536.83", "C bonded to 4 Si, 2.3 Å deep: 287.61"], "structure": {"about": "In Å, with z along the outward normal. The atoms with lines are numbered, and the rest of the species and the slab's nearest atoms follow.", "cell_ang": [[10.652, 0.0, 0.0], [-5.326, 9.225, 0.0], [0.0, 0.0, 23.0]], "atoms": ["C1 0.00 0.00 0.00", "F2 -0.14 -1.16 0.70", "O3 0.47 -0.27 -1.23", "H -0.93 0.56 0.03", "F 0.98 0.70 0.68", "Si 0.24 -0.22 -2.87", "H 2.34 1.06 -0.67", "O -2.46 1.28 -1.22", "H -0.41 -2.89 -0.75", "H -3.28 0.90 -0.86", "H 2.25 -2.24 -0.79", "C 2.01 -0.23 -3.47", "O 0.36 -3.24 -1.22", "O 3.10 1.26 -1.23", "C -0.66 -1.75 -3.47", "H -0.45 3.31 -0.79", "C -0.66 1.32 -3.44", "O 0.34 2.93 -1.21", "O -2.32 -1.83 -1.22", "O 3.03 -1.87 -1.22", "Si 2.90 -1.78 -2.86", "Si 2.91 1.30 -2.86", "Si -2.45 1.30 -2.86", "Si 0.24 -3.29 -2.86", "H -3.12 -2.16 -0.79", "Si 0.23 2.87 -2.86"]}, "run_times": ["the ground state of a slab in VASP, in PBEsol and then r²SCAN and then HSE06, with its answer to a field (135 atoms): 826 s on 16 vCPUs (AMD EPYC).", "a core hole of a slab in VASP, in PBEsol and then r²SCAN and then HSE06, 3 runs (135 atoms): 523 to 1,043 s each on 16 vCPUs (AMD EPYC, Intel Xeon)."]}